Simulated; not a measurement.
{"formula": "MgZn3Al3", "space_group": "P6_3/m", "property": "plasma frequency and Fermi velocity", "method": {"name": "r²SCAN", "program": "The DFT code and BoltzTraP2 26.3.1", "known_error": "In our tests on 28 metals, its plasma frequencies missed the measured ones by 13% in the median and were mostly too high, most of all in the magnets Fe and FeSn, at 1.7 and 2.6 times the measured."}, "notes": ["BoltzTraP2 interpolated the bands from 5820 irreducible k-points. The sums over the Fermi surface are at 300 K, without spin–orbit coupling. The plasma frequency is Drude's, unscreened. All electrons are taken to have one mean free path λ, which isn't calculated. Correlations that make electrons heavier are left out."], "values": {"plasma_frequency_eV": 7.6, "rms_fermi_velocity_1e5_m_per_s": 10.3, "resistivity_times_mean_free_path_1e-16_ohm_m2": 9.38, "lowest_plasma_frequency_eV": 7.35, "highest_plasma_frequency_eV": 8.09, "resistivity_times_mean_free_path_along_best_axis_1e-16_ohm_m2": 8.29, "resistivity_times_mean_free_path_along_worst_axis_1e-16_ohm_m2": 10.0}, "structure": {"cell": {"a": 7.688, "c": 4.41}, "sites": [["Mg", "2c", "1/3", "2/3", 0.25], ["Zn", "6h", 0.4829, 0.0897, 0.25], ["Al", "6h", 0.2222, 0.2189, 0.25]], "relaxed_in": "r²SCAN", "starting_structure": "a calculated one from the Alexandria database"}, "ground_state": {"method": "r²SCAN", "program": "dft", "energy_above_hull_meV_per_atom": 108, "magnetic_order": "none"}, "notes_on_the_results": {"notes": ["The plasma frequency is 7.35 eV in the ab plane and 8.09 along c, with a root mean square of 7.60. On their own k-mesh, these sums have 0.34 states per eV and atom at the Fermi level.", "The resistivity times λ is 10.0 × 10⁻¹⁶ Ω m² in the ab plane and 8.29 along c, with a harmonic mean of 9.38."]}, "run_times": {"this_property": ["r²SCAN single point with band energies, 17 runs (14 atoms, 225 k-points): from 5 s (bands at 48 k-points) to 24 s (bands at 970 k-points) on 16 vCPUs (AMD EPYC), summing to 4.5 min.", "BoltzTraP2, band interpolation and Boltzmann transport, 5 runs (14 atoms, 10 bands): from 13 s (48 irreducible k-points) to 46 s (2,058 irreducible k-points) on 4 vCPUs (AMD EPYC), summing to 2.0 min.", "BoltzTraP2, band interpolation and Boltzmann transport (14 atoms, 10 bands, 5,820 irreducible k-points): 2.3 min on 32 vCPUs (AMD EPYC).", "Together these used 2.6 vCPU-hours."]}}